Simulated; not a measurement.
{"material": "amorphous Sn₇₀Si₁₆Zn₁₄ oxide", "family": "amorphous oxide semiconductors", "design": {"base": "Sn", "second": "Zn", "second_percent": 14, "third": "Si", "third_percent": 16, "fourth": null, "fourth_percent": 0}, "nominal_atomic_percent": {"O": 65.03, "Si": 5.59, "Sn": 24.48, "Zn": 4.9}, "method": "One cell of this glass, which learned potentials quenched from the melt and DFT then relaxed. One cell's values scatter about the glass's. Springs kept the hot anions from pairing. So fast a quench leaves more disorder than a real glass has, and the composition may really crystallise or unmix. VASP then calculated the cells in r²SCAN+rVV10 at one k-point, without spin. A cell counts as relaxed if no force is over 0.15 eV/Å. A learned potential proposes how the ions follow a strain or a field, and directions in which it slides are pinned. That can leave one cell's modulus a fifth too high. The moduli are Voigt's averages, an upper bound. Neighbours are counted within 1.32 times the cation's usual distance to its three nearest anions, and their means are over the cations. The mean bond length averages each kind of bond's median. The formation energy is from the elements' crystals and molecules, whose runs had their own cutoff and k-meshes, with no correction. The electrons' responses are plain r²SCAN's. The spectrum is of independent electrons on a finer mesh, with the empty bands raised by HSE06's shift. Tauc's line is fitted where α is 30,000 to 200,000 per cm, and no gap is given where it ends well below the cells' lowest transitions. The index is at 633 nm, from ε∞ in a finite field, with that spectrum's dispersion.", "check_against_measurements": {"summary": "Against measurements on dense films and bulk glasses of oxides and oxynitrides, this method's mean error, and its root-mean-square error in a change, were: density 1% low and 5% (45 cases); Young's modulus 18% low and 21% (29 cases); index 1% high and 3% (34 cases); dielectric constant κ 3% low and 37% (76 cases); Tauc gap 13% low and 23% (31 cases, and 1 with no value). Over amorphous materials of all sorts, they were 1% high and 2% for 50 bond lengths, and 1% high and 13% for 53 coordination numbers. No formation energy or thermal conductivity was compared.", "properties": {"density": {"bar": "met", "least_change_taken_as_resolved": "12%"}, "Young's modulus": {"bar": "missed, with an error in a change of 21% (23% among films), against a bar of 11% and 64% for predicting no change", "least_change_taken_as_resolved": "26%"}, "refractive index": {"bar": "missed, with an error in a change of 4.1% among films, against a bar of 3.5% and 19% for predicting no change", "least_change_taken_as_resolved": "7%"}, "dielectric constant κ": {"bar": "missed, with an error in a change of 37% (45% among films), against a bar of 15% and 90% for predicting no change", "least_change_taken_as_resolved": "57%"}, "mean bond length": {"bar": "missed, with an error in a change of 2.7% among films, against a bar of 2% and 22% for predicting no change", "least_change_taken_as_resolved": "4%"}, "mean coordination number": {"bar": "missed, with an error in a change of 13% (15% among films), against a bar of 10% and 69% for predicting no change", "least_change_taken_as_resolved": "17%"}}}, "atoms_in_the_cell": {"O": 65, "Si": 5, "Sn": 25, "Zn": 5}, "density_g_per_cm3": 5.885, "youngs_modulus_gpa": 103.15, "mean_coordination": 5.4, "mean_bond_length_angstrom": 2.019, "formation_energy_ev_per_atom": -1.873, "bulk_modulus_gpa": 98.039, "shear_modulus_gpa": 38.935, "failures": [], "structure_from_the_learned_potential": {"cubic_cell_side_angstrom": 10.833, "positions_angstrom": {"O": [[7.527, 5.732, 1.062], [10.572, 9.793, 1.073], [1.045, 10.19, 4.828], [5.937, 6.29, 5.779], [8.441, 3.126, 5.489], [10.387, 0.777, 8.0], [1.538, 7.736, 0.954], [0.056, 9.044, 7.264], [10.724, 8.118, 3.308], [1.483, 0.899, 0.408], [6.864, 1.878, 8.948], [10.195, 6.323, 1.436], [3.761, 5.797, 0.969], [3.846, 8.979, 0.439], [4.466, 0.303, 2.898], [2.826, 4.162, 3.679], [5.418, 3.436, 5.151], [6.245, 4.309, 7.461], [8.209, 7.848, 4.232], [4.235, 0.941, 10.616], [1.248, 9.386, 9.496], [6.635, 10.352, 0.155], [2.991, 1.625, 4.471], [6.212, 9.193, 5.678], [9.235, 9.709, 9.423], [0.847, 3.425, 2.087], [1.374, 5.193, 10.384], [3.93, 3.23, 8.915], [7.771, 6.159, 9.114], [6.466, 3.802, 10.651], [4.655, 1.229, 6.881], [5.653, 3.053, 2.246], [4.781, 6.027, 9.311], [8.643, 10.47, 2.56], [7.562, 5.131, 3.526], [4.27, 10.099, 8.526], [6.709, 1.002, 4.481], [1.594, 6.225, 2.938], [0.75, 7.017, 5.771], [5.397, 6.636, 2.902], [8.965, 5.586, 6.179], [0.27, 2.006, 5.715], [9.021, 2.958, 1.845], [9.355, 10.108, 5.048], [0.413, 4.498, 7.939], [3.348, 4.756, 6.626], [5.675, 7.995, 7.928], [3.223, 3.292, 0.553], [9.603, 4.588, 10.155], [7.034, 10.306, 8.043], [8.173, 8.092, 0.871], [3.638, 8.586, 3.579], [3.114, 9.975, 6.199], [1.82, 10.089, 2.5], [10.461, 7.411, 9.407], [0.566, 4.34, 4.997], [6.314, 8.975, 2.936], [0.625, 2.784, 10.019], [9.099, 1.106, 10.74], [2.322, 1.014, 8.096], [8.313, 8.256, 7.019], [2.856, 7.437, 8.275], [8.957, 3.017, 8.153], [0.067, 1.282, 2.966], [3.462, 7.108, 5.66]], "Si": [[0.501, 7.192, 2.136], [6.85, 8.876, 7.22], [10.604, 8.977, 8.913], [3.514, 0.172, 7.398], [0.269, 4.31, 9.539]], "Sn": [[10.631, 10.114, 3.134], [2.604, 1.92, 9.926], [7.372, 3.9, 1.861], [9.575, 7.447, 5.698], [5.135, 1.969, 3.792], [2.288, 4.69, 1.696], [7.483, 10.083, 4.18], [10.062, 3.742, 6.467], [2.961, 10.413, 4.087], [7.608, 4.208, 9.017], [1.246, 2.657, 3.997], [7.178, 4.646, 5.443], [5.69, 0.373, 9.436], [4.584, 4.464, 10.474], [5.164, 7.758, 4.543], [4.582, 3.192, 6.988], [2.108, 5.635, 4.983], [8.619, 10.023, 0.575], [1.784, 9.748, 0.56], [9.011, 6.522, 10.633], [10.756, 0.1, 6.252], [8.644, 1.017, 8.742], [10.579, 2.042, 1.028], [4.511, 6.341, 7.36], [7.378, 7.068, 2.549]], "Zn": [[5.222, 10.108, 1.492], [1.969, 8.302, 6.714], [1.617, 6.975, 9.736], [3.866, 7.529, 1.838], [4.252, 8.289, 9.447]]}}, "structure_relaxed_by_dft": {"cubic_cell_side_angstrom": 10.808, "positions_angstrom": {"O": [[7.489, 5.718, 1.055], [10.544, 9.758, 1.069], [1.045, 10.159, 4.823], [5.928, 6.281, 5.781], [8.421, 3.105, 5.489], [10.397, 0.746, 8.007], [1.531, 7.711, 0.953], [0.051, 9.011, 7.23], [10.697, 8.107, 3.314], [1.483, 0.892, 0.409], [6.874, 1.9, 8.94], [10.15, 6.311, 1.444], [3.761, 5.785, 0.981], [3.829, 8.962, 0.438], [4.442, 0.314, 2.877], [2.826, 4.139, 3.657], [5.393, 3.433, 5.142], [6.225, 4.284, 7.45], [8.197, 7.835, 4.231], [4.23, 0.946, 10.59], [1.24, 9.35, 9.465], [6.617, 10.333, 0.127], [2.976, 1.622, 4.487], [6.198, 9.184, 5.663], [9.198, 9.665, 9.393], [0.811, 3.438, 2.077], [1.382, 5.183, 10.377], [3.913, 3.237, 8.898], [7.757, 6.106, 9.073], [6.447, 3.776, 10.641], [4.687, 1.218, 6.931], [5.617, 3.082, 2.244], [4.763, 6.017, 9.3], [8.616, 10.46, 2.546], [7.569, 5.121, 3.528], [4.253, 10.059, 8.526], [6.66, 1.026, 4.46], [1.59, 6.211, 2.937], [0.757, 6.989, 5.754], [5.398, 6.615, 2.902], [8.947, 5.57, 6.177], [0.281, 2.01, 5.713], [8.971, 2.906, 1.831], [9.312, 10.142, 5.04], [0.425, 4.506, 7.921], [3.325, 4.741, 6.607], [5.669, 7.983, 7.915], [3.209, 3.273, 0.566], [9.591, 4.558, 10.157], [7.023, 10.315, 8.0], [8.14, 8.07, 0.855], [3.636, 8.567, 3.569], [3.135, 9.95, 6.175], [1.815, 10.06, 2.495], [10.432, 7.371, 9.374], [0.554, 4.343, 4.971], [6.304, 8.964, 2.921], [0.632, 2.77, 9.98], [9.097, 1.092, 10.696], [2.316, 1.016, 8.063], [8.303, 8.244, 7.011], [2.856, 7.418, 8.245], [8.975, 2.993, 8.133], [0.077, 1.282, 2.953], [3.459, 7.09, 5.635]], "Si": [[0.49, 7.175, 2.139], [6.838, 8.865, 7.202], [10.569, 8.94, 8.88], [3.515, 0.16, 7.389], [0.277, 4.301, 9.519]], "Sn": [[10.599, 10.098, 3.127], [2.596, 1.92, 9.901], [7.354, 3.895, 1.869], [9.565, 7.425, 5.698], [5.078, 1.99, 3.771], [2.262, 4.687, 1.67], [7.454, 10.093, 4.163], [10.047, 3.742, 6.455], [2.954, 10.384, 4.077], [7.588, 4.151, 8.997], [1.237, 2.659, 3.982], [7.161, 4.633, 5.441], [5.674, 0.4, 9.389], [4.578, 4.452, 10.47], [5.164, 7.743, 4.535], [4.562, 3.184, 6.974], [2.112, 5.619, 4.966], [8.593, 9.997, 0.566], [1.778, 9.721, 0.552], [8.978, 6.494, 10.597], [10.733, 0.107, 6.238], [8.636, 0.998, 8.711], [10.555, 2.039, 1.012], [4.501, 6.33, 7.347], [7.375, 7.059, 2.544]], "Zn": [[5.199, 10.107, 1.46], [1.975, 8.286, 6.688], [1.623, 6.968, 9.711], [3.847, 7.519, 1.84], [4.27, 8.243, 9.449]]}}, "run_times": ["melt and quench on the learned potential PET-MAD-S 1.6 (with VASP's single points, to correct its pressure), 6 runs (100 to 103 atoms): 2,884 to 8,931 s each on 16 vCPUs (AMD EPYC).", "r²SCAN+rVV10 relaxation in VASP, 6 runs (100 to 103 atoms): 710 to 1,756 s each on 16 vCPUs (AMD EPYC, Intel Xeon).", "r²SCAN response to a field in VASP, 4 runs (100 to 103 atoms): 1,538 to 3,070 s each on 16 vCPUs (AMD EPYC, Intel Xeon).", "r²SCAN+rVV10 force constants in VASP, 4 runs (100 to 103 atoms): 1,266 to 2,337 s each on 16 vCPUs (AMD EPYC, Intel Xeon).", "r²SCAN+rVV10 elastic constants in VASP, 6 runs (100 to 103 atoms): 2,032 to 3,309 s each on 16 vCPUs (AMD EPYC, Intel Xeon).", "HSE06 levels in VASP, 4 runs (100 to 103 atoms): 225 to 462 s each on 16 vCPUs (AMD EPYC, Intel Xeon).", "r²SCAN optical spectrum in VASP, 4 runs (100 to 103 atoms): 1,137 to 1,930 s each on 16 vCPUs (AMD EPYC, Intel Xeon)."]}